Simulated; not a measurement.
{"formula": "La2CoSi2", "space_group": "C2/m", "property": "altermagnetism and spin splitting", "method": {"name": "r²SCAN", "program": "dft", "known_error": "Its classing of a given order agreed with a second analysis for all 137 antiferromagnets in our tests, so it is as sure as the calculated order and structure."}, "notes": ["In the calculated order, spins are opposed in half of the Co–Co pairs at 3.14 Å and in all at 4.22 Å. The real crystal's pattern can be another.", "The remaining notes are on the crystal's structure and ground state.", "r²SCAN puts the magnetic metals Cr, Fe and Co too low in energy beside many of their compounds, so one that has been made can seem unstable, most of all where that element is among its competing phases.", "A non-collinear magnetic order, of which none was calculated, may be lower.", "r²SCAN can give a metal moments that are too large, or that the real one lacks, and can choose the wrong order."], "caution": "The crystal's structure or ground state is in some doubt; see the notes after the results.", "values": {"is_altermagnet": false, "largest_spin_moment_within_a_sphere_μB": 1.23}, "structure": {"cell": {"a": 11.695, "b": 4.224, "c": 10.36, "beta": 119.89}, "sites": [["La", "4i", 0.0043, 0, 0.339], ["La", "4i", 0.1884, 0, 0.0959], ["Co", "4i", 0.2846, 0, 0.6262], ["Si", "4i", 0.316, 0, 0.4239], ["Si", "4i", 0.5119, 0, 0.1296]], "relaxed_in": "r²SCAN", "starting_structure": "a guess, made by putting other elements into a known structure and scaling its cell"}, "ground_state": {"method": "r²SCAN", "program": "dft", "energy_above_hull_meV_per_atom": 81, "magnetic_order": "antiferromagnetic"}, "notes_on_the_results": {"notes": ["It isn't an altermagnet, since a translation takes one spin's atoms to the other's, which makes the two spins' bands the same at every k-point. None of the orders that were searched is one.", "The remaining notes are on the crystal's structure and ground state.", "In its magnetic order, a distortion strains the crystal by up to 0.2% and shifts atoms by up to 0.03 Å, which is averaged out in the structure that is given."]}}